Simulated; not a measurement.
{"formula": "Sr2SnO4", "space_group": "Cmce", "property": "point defect", "of": {"defect": "Li on Sr's site"}, "method": {"name": "r²SCAN supercell at one k-point, searched from several starting structures in PBEsol, corrected for its size, and set against HSE06's band edges", "program": "VASP 6.6.1, with our DFT code for the band edges and the permittivity, and pydefect 0.10.1 for the correction", "known_error": "Twenty-four acceptors' levels were 0.26 eV from measured ones on average, and mostly too deep, and localised holes were up to 0.8 eV too deep; formation energies were 0.5 eV off for Schottky and Frenkel pairs, nearly all in halides, and a like calculation of neutral oxygen vacancies was 0.8 eV off."}, "notes": ["Charges from +3 to −1 were calculated, in a supercell of 84 atoms whose images lie 11.6 Å apart. There, at one mean-value k-point, away from Γ, VASP relaxed 13 defect structures with PBEsol, and then, with r²SCAN, the best at each charge that the defect held. A relaxation stops, often at its first step in the second functional, once it is predicted to gain under 4 meV more in the first or 8 meV in the second, and that gain is counted. One that runs out of steps may have up to 50 meV left. The size correction (after Kumagai and Oba) uses a static permittivity of 11 to 28 by axis.", "The remaining notes are on the crystal's structure and ground state.", "The gap in r²SCAN is typically 20 to 30% too narrow, by our tests."], "caution": "Some of these results are doubtful; see the notes after them.", "values": {"host_band_gap_eV": 4.61, "stable_charges": [1, 0, -1], "transition_levels": [{"charges": "+1/0", "above_valence_band_eV": null, "below_conduction_band_eV": null}, {"charges": "0/-1", "above_valence_band_eV": 1.17, "below_conduction_band_eV": 3.44, "kind": "hole localised at the defect"}], "formation_energy_with_fermi_level_at_valence_band_top_eV": {"+1": 1.95, "0": 2.24, "-1": 3.41}, "formation_energy_with_fermi_level_in_mid_gap_eV": 1.11, "growth_for_these_energies": {"favours_the_defect": "most", "chemical_potentials_from_elements_at_0_K_eV": {"Li": -2.47, "Sr": -4.98}, "in_equilibrium_with": ["O₂ gas at 1000 K and 1 bar", "solid Li₈SnO₆ from the Materials Project", "solid SrSnO₃ from the Materials Project"]}, "unpaired_electrons": {"+1": 0, "0": 1, "-1": 0}, "capture_of_a_carrier": {"charge_before": 0, "captures": "electron", "zero_phonon_line_eV": 3.44, "relaxation_energy_eV": 1.16, "mean_phonon_energy_meV": 47, "huang_rhys_factor": 24.5, "classical_barrier_to_nonradiative_capture_eV": 1.12, "emission_peak_if_radiative_eV": 2.28, "emission_width_at_300_K_eV": 0.65}}, "structure": {"cell": {"a": 5.719, "b": 12.534, "c": 5.806}, "sites": [["Sr", "8f", 0, 0.1469, 0.4873], ["Sn", "4a", 0, 0, 0], ["O", "8e", 0.25, 0.4834, 0.25], ["O", "8f", 0, 0.1628, 0.0466]], "relaxed_in": "r²SCAN", "starting_structure": "a calculated one from the Materials Project"}, "ground_state": {"method": "r²SCAN", "program": "our DFT code", "energy_above_hull_meV_per_atom": 0, "magnetic_order": "none"}, "notes_on_the_results": {"notes": ["Aligned by the mean electrostatic potential, HSE06's valence-band top lies 0.77 eV below r²SCAN's, and its conduction-band bottom 0.15 eV above r²SCAN's, whose gap is 3.68 eV with the supercell's settings. These values leave out spin–orbit coupling, which hardly changes the ground state's gap. Unless it is said below, a deep level stays put while those edges move, so its depth changes by that edge's shift.", "The level (+1/0) isn't settled, since if the localised hole comes out too deep, it comes out too near the valence band. The crossing (+1/−1) doesn't depend on that, and lies 0.73 eV above the valence-band top. At the level (0/−1) the hole is localised on a single O (one with 1 Li, 1 Sn and 4 Sr neighbours). Its energy is taken from the orbital that it empties, in the distorted cell with that orbital filled, since r²SCAN would spread it out, and moves with the valence-band top from r²SCAN to HSE06.", "At a charge of −1, it has 4 O at 2.00 to 2.98 Å, where Sr had 8 O at 2.41 to 2.87 Å (of which 4 O are now 3.29 to 3.67 Å away), and lies 0.9 Å off the site. At a charge of +1, it has 3 O at 2.01 to 2.08 Å, where Sr had 8 O at 2.41 to 2.87 Å (of which 5 O are now 2.83 to 3.87 Å away), and lies 1.1 Å off the site, and one O atom has moved 1.3 Å off its site. At a charge of 0 the defect has the localised hole. 82% of its orbital is on one O. The O's bond to Li, of 2.00 Å, lengthens by 0.19 Å, its bond to Sn, of 2.07 Å, lengthens by 0.12 Å, and its 4 bonds to Sr, of 2.60 to 3.08 Å, lengthen by between 0.10 and 0.14 Å.", "At a charge of 0 the defect can capture an electron from the conduction-band bottom, which frees 3.44 eV. The atoms then move, by 3.9 amu^½ Å in mass-weighted distance, and give 1.16 eV to phonons, so the emission peaks at 2.28 eV. Of that relaxation, 0.36 eV is the correction for the cell's size, mostly for the ions' polarisation beyond it. The motion and its forces are only those within the cell. By the forces that set off that motion, the phonons' mean energy is 47 meV, and so the Huang–Rhys factor is 25. That makes the band 0.55 eV wide at half its height in the cold, and 0.65 eV at 300 K. The two states' parabolas cross 1.1 eV up, which is the classical barrier to capture without light. Any error in HSE06's gap passes into these energies. Stiff modes rule the phonons' mean energy, so the Huang–Rhys factor is a lower bound. In our tests in GaN, this method's emission peaks were 0.15 to 0.9 eV too low.", "By this method a hole also traps itself in the perfect crystal, by 0.72 eV, so no more than the rest of its depth binds it to the defect.", "These numbers aren't settled, and are only for information. Counted from the valence-band top, the runs put the level (+1/0) at 0.29 eV.", "O₂ is taken as no richer than at 1000 K and 1 bar, and all else is at 0 K. With the Fermi level less than 1.20 eV below the conduction-band bottom its energy is below zero, so it would form until it had pushed the Fermi level back.", "Places off the site weren't searched at a charge of −1, and so small an ion may lie lower at one. This Li has no valence electron left to give once the defect's charge is −1, so at +1 the further holes are on the host's atoms, some of which may have formed a new bond. Only the nearest neighbours are listed, so longer bonds may be left out. HSE06 often makes so wide a gap too narrow, by a few tenths of an eV or, in the widest, by over 2 eV, so levels may lie further from one edge or both than is given, and one just inside the true gap may be missed. The edges' error also passes into the formation energies of charged states, and of those with a shallow or localised carrier.", "Another form of this crystal is 1 meV per atom lower, so this one may be unstable to a distortion that this supercell can't hold."]}, "run_times": {"this_property": ["Our DFT code, r²SCAN single point (14 atoms, 48 k-points): 7 s on 4 vCPUs (AMD EPYC).", "Our DFT code, HSE06 single point with band energies (14 atoms, 36 k-points, bands at 1 k-point): 25 s on 16 vCPUs (AMD EPYC).", "Our DFT code, r²SCAN single point with band energies (14 atoms, 90 k-points, bands at 4 k-points): 12 s on 4 vCPUs (AMD EPYC).", "Our DFT code, r²SCAN DFPT Γ-point phonons, permittivity and Born charges with their ground state (14 atoms, 48 k-points, further k-points of its own for the field's response): 28 s on 16 vCPUs (AMD EPYC).", "pydefect, finite-size charge corrections, 22 runs: 2 to 4 s each on 4 vCPUs, summing to 63 s.", "Its runs, timed or not, include those on the perfect crystal, and any on an element, but not those behind its hull of competing phases."]}}